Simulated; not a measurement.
{"formula": "CaMg(CO3)2", "space_group": "R-3", "property": "the electronic and static permittivities, Born charges and optical vibrations at Γ", "method": {"name": "the dielectric response, starting from the crystal as relaxed in B3LYP", "program": "our DFT code", "run_in": "B3LYP", "as_run": ["Our DFT code calculated the response to a field and the vibrations at Γ by perturbation theory in B3LYP, for the relaxed crystal. The force constants come from a coarser k-mesh than usual, and are corrected by the change that r²SCAN shows between the two."], "by_quantity": ["birefringence: B3LYP, of the electrons alone, at long wavelengths; in size", "refractive index: B3LYP, of the electrons alone, at long wavelengths"], "in_general": "Perturbation theory gives the electronic permittivity and, except in most magnets, the Born charges. Where it can't take the ground state's functional, another stands in. Harmonic vibrations give the ions' part. Against measurements, r²SCAN's electronic permittivity was typically 5% off (HSE06's 2%), at worst 31% high or 66% low, and the top frequency 3%. Across 120 crystals, r²SCAN's static permittivity was typically 4% off below 20, and 21% above. Our DFT code gives the electrons' response and force constants. A repeat uses VASP. Our own scripts take slopes where runs give only forces or Berry phases, impose symmetry and sum rules, find the modes, and apply Gonze and Lee's formulas."}, "notes": ["Our DFT code calculated the response to a field and the vibrations at Γ by perturbation theory in B3LYP, for the relaxed crystal. The force constants come from a coarser k-mesh than usual, and are corrected by the change that r²SCAN shows between the two."], "values": {"electronic_permittivity": 2.56, "static_permittivity": 7.4, "refractive_index": 1.601, "birefringence": 0.164, "lowest_optical_vibration_at_Γ_in_cm⁻¹": 163, "highest_vibration_at_Γ_without_the_longitudinal_shift_in_cm⁻¹": 1451, "highest_vibration_at_Γ_with_the_longitudinal_shift_in_cm⁻¹": 1588}, "structure": {"cell": {"a": 4.834, "c": 16.2}, "sites": [["Ca", "3a", 0, 0, 0], ["Mg", "3b", 0, 0, 0.5], ["C", "6c", 0, 0, 0.2426], ["O", "18f", 0.0347, 0.2811, 0.2436]], "relaxed_in": "B3LYP", "starting_structure": "a measured one from the Crystallography Open Database"}, "notes_on_the_results": {"notes": ["Electronic permittivity ε∞, with the ions held: 2.74 in the plane of a and b and 2.22 along c, with a mean of 2.56. Well below the gap and above the vibrations, the mean gives a refractive index of 1.601, and the birefringence is 0.164, with the lower index for a field along c.", "Born charges in e, as means over directions: Ca +2.43, Mg +2.28, C +2.25 (principal values +0.46, +3.14 and +3.14), O −1.53 (principal values −2.48, −1.28 and −0.84).", "Static permittivity, with the ions free and the cell held: 7.96 in the plane of a and b and 6.31 along c, with a mean of 7.41. Of the 4.84 that the ions add to the mean, 1.44 comes from the vibration at 328 cm⁻¹ (kinetic energy 64% Mg and 30% O), 1.28 from that at 163 cm⁻¹ (56% O and 41% Ca) and 0.84 from that at 166 cm⁻¹ (66% O and 29% Ca). The polar vibrations' mean frequency, weighted by what each adds and taken over inverse squares, is 217 cm⁻¹.", "Optical vibrations at Γ, without the longitudinal shift, run from 163 to 1451 cm⁻¹, and number 27. The lowest one's kinetic energy is 56% O and 41% Ca, and the highest one's 75% C and 25% O. With the field that a long polar wave brings, the highest frequency in any direction is 1588 cm⁻¹."]}, "run_times": {"this_calculation": ["Our DFT code, B3LYP DFPT Γ-point phonons with their ground state (10 atoms, 81 k-points): 8.2 min on 16 vCPUs (Intel Xeon).", "Our DFT code, r²SCAN DFPT Γ-point phonons with their ground state, 2 runs (10 atoms): 1.7 min (98 k-points) and 1.7 min (81 k-points) on 16 vCPUs (Intel Xeon).", "Our DFT code, B3LYP single point (10 atoms, 25 k-points): 14 s on 16 vCPUs (Intel Xeon).", "Our DFT code, B3LYP DFPT permittivity and Born charges with their ground state (10 atoms, 25 k-points): 80 s on 16 vCPUs (Intel Xeon).", "Together these used 3.5 vCPU-hours."]}}